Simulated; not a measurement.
{"material": "CuZn(110) on TiSi-ended Ti₅Si₃(0001) (Mn₅Si₃ structure)", "family": "metal films on silicides and a germanide", "design": {"metal": "CuZn(110)", "substrate": "Ti5Si3(0001):TiSi"}, "interface": "CuZn(110) on TiSi-ended Ti₅Si₃(0001) (Mn₅Si₃ structure)", "metal_structure": "caesium chloride", "model": "A clean film on a clean face, at 0 K. It is strained to a common cell with at least six of its atoms to a layer, and never to a smaller one or a multiple of that, even where the two lattices match, so it usually meets the face at many different sites. The work of adhesion is the work to part them, or twice the metal's surface energy if that is less. The contact angle follows from it by the Young–Dupré equation.", "method": "r²SCAN+rVV10 with PAW at 450 eV, in the DFT code. The learned potential PET-MAD searched for the face's reconstruction and the film's placing, and DFT relaxed the lowest that it found, with the ceramic's lower half held and the film's outer layers rigid. There is no dipole correction. Each material's crystal and surface energy, and an insulator's band edges, were calculated once beforehand, and aren't among this design's timed runs.", "check_against_measurements": {"summary": "No measurement of wetting was found for these crystals, so the values are unchecked. On insulating oxides and halides, the same method's changes were 0.73 J/m² off, against 0.84 for predicting none.", "properties": {}}, "known_limit": "The work to part is the strained film's, while the metal's surface energy is the unstrained one. The contact angle, the cap on the work of adhesion and any interface energy therefore mix the two, and may be biased where the strain changes the film's area by over 5%, as it does in this cell. The size of that bias wasn't calculated.", "warnings": ["This face's ending names its highest atoms, or an ionic crystal's highest cation, which needn't make up its whole outer plane.", "To fit the cell, the film is strained by over 7% in one direction, far more than a thick film would hold. The work to part is that strained film's, while the metal's surface energy, which sets the contact angle and caps the work of adhesion, is the unstrained one.", "The film is perfectly ordered, and none of its elements is let gather at a face. Its contact angle is only formal."], "work_of_adhesion_J_per_m2": 2.83, "work_to_part_J_per_m2": 2.83, "work_to_part_before_sides_relax_J_per_m2": 3.11, "work_to_part_by_PET_MAD_J_per_m2": 2.46, "given_back_as_sides_relax_J_per_m2": {"film": 0.19, "ceramic": 0.1}, "contact_angle_degrees": 41, "metal_surface_energy_J_per_m2": 1.61, "ceramic_surface_energy_mean_of_both_faces_J_per_m2": 2.35, "first_layer_above_highest_ceramic_atom_angstrom": 1.83, "first_layer_to_nearest_ceramic_atom": {"Cu–Ti": {"least_angstrom": 2.57, "mean_angstrom": 2.71, "film_atoms": 11, "film_atoms_near_the_least": 10, "near_means_within_angstrom": 0.35}, "Cu–Si": {"least_angstrom": 2.31, "mean_angstrom": 2.45, "film_atoms": 11, "film_atoms_near_the_least": 11, "near_means_within_angstrom": 0.35}, "Zn–Ti": {"least_angstrom": 2.66, "mean_angstrom": 2.77, "film_atoms": 11, "film_atoms_near_the_least": 11, "near_means_within_angstrom": 0.35}, "Zn–Si": {"least_angstrom": 2.45, "mean_angstrom": 2.61, "film_atoms": 11, "film_atoms_near_the_least": 10, "near_means_within_angstrom": 0.35}}, "in_the_top_angstrom_of_a_cell_of_the_bare_face": "3 Si and 3 Ti", "area_angstrom2": 143.5, "film_principal_strains": [0.0791, 0.012], "angle_as_laid_between_film_shortest_in_plane_bond_and_face_shortest_repeat_degrees": 19.1, "k_mesh": [4, 2, 1], "crystals": ["Ti₅Si₃ is indexed in P63/mcm, with a = 7.432 Å, c = 5.100 Å, as DFT relaxed it. It started from the Crystallography Open Database's entry 1541130, which PET-MAD relaxed first.", "CuZn is indexed in Pm-3m, with a = 2.906 Å, as DFT relaxed it. It started from the Crystallography Open Database's entry 9008814, which PET-MAD relaxed first."], "structure_relaxed_by_PET_MAD": {"cell_angstrom": [[-3.716, -6.436, 0.0], [14.864, -12.872, 0.0], [0.0, 0.0, 28.058]], "elements": ["Ti", "Ti", "Ti", "Ti", "Ti", "Ti", "Ti", "Ti", "Ti", "Si", "Si", "Si", "Si", "Si", "Si", "Si", "Si", "Si", "Ti", "Ti", "Ti", "Ti", "Ti", "Ti", "Ti", "Ti", "Ti", "Ti", "Ti", "Ti", "Ti", "Ti", "Ti", "Si", "Si", "Si", "Si", "Si", "Si", "Si", "Si", "Si", "Ti", "Ti", "Ti", "Ti", "Ti", "Ti", "Ti", "Ti", "Ti", "Ti", "Ti", "Ti", "Ti", "Ti", "Ti", "Si", "Si", "Si", "Si", "Si", "Si", "Si", "Si", "Si", "Ti", "Ti", "Ti", "Ti", "Ti", "Ti", "Ti", "Ti", "Ti", "Ti", "Ti", "Ti", "Ti", "Ti", "Ti", "Si", "Si", "Si", "Si", "Si", "Si", "Si", "Si", "Si", "Ti", "Ti", "Ti", "Ti", "Ti", "Ti", "Zn", "Zn", "Zn", "Zn", "Zn", "Zn", "Zn", "Zn", "Zn", "Zn", "Zn", "Cu", "Cu", "Cu", "Cu", "Cu", "Cu", "Cu", "Cu", "Cu", "Cu", "Cu", "Zn", "Zn", "Zn", "Zn", "Zn", "Zn", "Zn", "Zn", "Zn", "Zn", "Zn", "Cu", "Cu", "Cu", "Cu", "Cu", "Cu", "Cu", "Cu", "Cu", "Cu", "Cu", "Zn", "Zn", "Zn", "Zn", "Zn", "Zn", "Zn", "Zn", "Zn", "Zn", "Zn", "Cu", "Cu", "Cu", "Cu", "Cu", "Cu", "Cu", "Cu", "Cu", "Cu", "Cu", "Zn", "Zn", "Zn", "Zn", "Zn", "Zn", "Zn", "Zn", "Zn", "Zn", "Zn", "Cu", "Cu", "Cu", "Cu", "Cu", "Cu", "Cu", "Cu", "Cu", "Cu", "Cu"], "positions_angstrom": [[9.236, -12.707, 14.309], [-1.925, -6.461, 14.314], [5.389, -6.484, 14.242], [10.276, -17.711, 14.307], [2.783, -4.99, 14.254], [6.623, -11.261, 14.278], [-0.849, -1.548, 14.282], [2.762, -8.119, 14.284], [6.614, -14.259, 14.193], [11.989, -12.89, 14.37], [0.733, -6.563, 14.407], [4.501, -12.816, 14.541], [8.944, -15.307, 14.549], [1.504, -2.6, 14.495], [5.15, -9.035, 14.366], [-2.204, -3.87, 14.389], [1.355, -10.377, 14.381], [8.964, -10.158, 14.273], [11.154, -15.011, 13.301], [-0.041, -8.637, 13.184], [7.413, -8.478, 13.321], [11.233, -10.659, 13.348], [0.038, -4.331, 13.338], [3.662, -10.768, 13.316], [13.061, -12.87, 11.877], [1.856, -6.476, 11.884], [5.552, -12.849, 11.895], [8.387, -14.46, 11.902], [0.944, -1.639, 11.907], [4.605, -8.023, 11.869], [-2.781, -4.845, 11.884], [4.621, -4.849, 11.848], [8.346, -11.285, 11.88], [10.402, -12.843, 11.922], [-0.79, -6.449, 11.894], [6.617, -6.432, 11.855], [9.705, -16.764, 11.872], [2.231, -3.943, 11.853], [5.95, -10.305, 11.92], [-1.453, -2.554, 11.914], [2.235, -9.01, 11.863], [9.685, -8.961, 11.914], [11.154, -10.713, 10.613], [-0.015, -4.302, 10.609], [3.72, -10.731, 10.602], [11.159, -15.004, 10.61], [-0.013, -8.592, 10.582], [7.434, -8.58, 10.606], [9.289, -12.872, 9.332], [-1.859, -6.436, 9.332], [5.573, -6.436, 9.332], [10.219, -17.7, 9.332], [2.787, -4.828, 9.332], [6.503, -11.264, 9.332], [-0.929, -1.608, 9.332], [2.787, -8.044, 9.332], [6.503, -14.481, 9.332], [11.949, -12.872, 9.332], [0.801, -6.436, 9.332], [4.517, -12.872, 9.332], [8.889, -15.396, 9.332], [1.457, -2.524, 9.332], [5.173, -8.96, 9.332], [-2.259, -3.912, 9.332], [1.457, -10.348, 9.332], [8.889, -10.348, 9.332], [11.148, -15.017, 8.001], [-0.0, -8.581, 8.001], [7.432, -8.581, 8.001], [11.148, -10.727, 8.001], [0.001, -4.291, 8.001], [3.716, -10.727, 8.001], [12.989, -12.872, 6.938], [1.842, -6.436, 6.938], [5.557, -12.872, 6.938], [8.369, -14.496, 6.937], [0.937, -1.623, 6.937], [4.653, -8.059, 6.937], [-2.778, -4.812, 6.937], [4.653, -4.812, 6.937], [8.369, -11.248, 6.937], [10.355, -12.872, 6.653], [-0.793, -6.436, 6.653], [6.639, -6.436, 6.653], [9.686, -16.777, 6.653], [2.255, -3.905, 6.653], [5.971, -10.341, 6.653], [-1.462, -2.532, 6.656], [2.254, -8.968, 6.656], [9.686, -8.968, 6.656], [11.147, -10.726, 5.5], [-0.001, -4.29, 5.5], [3.715, -10.726, 5.5], [11.148, -15.017, 5.5], [0.0, -8.581, 5.5], [7.432, -8.581, 5.5], [8.309, -24.272, 16.552], [12.186, -20.591, 16.592], [12.983, -23.494, 16.631], [17.458, -22.787, 16.467], [13.299, -26.143, 16.535], [17.71, -25.815, 16.639], [17.848, -28.673, 16.377], [22.129, -28.396, 16.514], [18.388, -32.07, 16.417], [22.373, -31.035, 16.41], [8.297, -21.387, 16.259], [9.735, -16.521, 16.585], [9.901, -19.285, 16.416], [10.634, -22.668, 16.224], [14.892, -21.532, 15.912], [10.812, -25.241, 16.491], [15.448, -24.585, 16.417], [15.585, -27.325, 16.46], [19.942, -27.097, 16.435], [16.01, -30.547, 16.358], [19.984, -30.086, 16.538], [20.83, -33.258, 16.502], [9.534, -18.039, 18.523], [9.948, -20.998, 18.356], [10.17, -23.83, 18.469], [14.768, -23.159, 18.431], [10.572, -26.882, 18.377], [15.04, -26.087, 18.522], [15.453, -29.117, 18.435], [19.678, -28.541, 18.491], [19.447, -25.569, 18.494], [20.109, -31.626, 18.46], [20.299, -34.435, 18.57], [7.785, -22.651, 18.474], [11.87, -19.213, 18.593], [12.199, -22.162, 18.551], [12.98, -27.855, 18.422], [12.452, -25.035, 18.564], [17.031, -24.33, 18.492], [17.325, -27.386, 18.514], [17.932, -33.279, 18.531], [17.782, -30.38, 18.329], [21.957, -29.785, 18.526], [7.605, -19.885, 18.393], [8.466, -24.112, 20.503], [12.519, -20.602, 20.503], [12.857, -23.527, 20.503], [17.249, -22.942, 20.503], [13.195, -26.453, 20.503], [17.586, -25.868, 20.503], [17.924, -28.793, 20.503], [22.316, -28.208, 20.503], [18.262, -31.718, 20.503], [22.654, -31.133, 20.503], [8.128, -21.187, 20.503], [9.817, -16.506, 20.503], [10.155, -19.431, 20.503], [10.492, -22.357, 20.503], [14.884, -21.772, 20.503], [10.83, -25.282, 20.503], [15.222, -24.697, 20.503], [15.56, -27.623, 20.503], [19.951, -27.038, 20.503], [15.897, -30.548, 20.503], [20.289, -29.963, 20.503], [20.627, -32.889, 20.503], [9.986, -17.969, 22.558], [10.324, -20.894, 22.558], [10.661, -23.82, 22.558], [15.053, -23.234, 22.558], [10.999, -26.745, 22.558], [15.391, -26.16, 22.558], [15.728, -29.086, 22.558], [20.12, -28.5, 22.558], [19.782, -25.575, 22.558], [20.458, -31.426, 22.558], [20.796, -34.351, 22.558], [8.297, -22.649, 22.558], [12.35, -19.139, 22.558], [12.688, -22.064, 22.558], [13.364, -27.915, 22.558], [13.026, -24.99, 22.558], [17.418, -24.405, 22.558], [17.755, -27.33, 22.558], [18.431, -33.181, 22.558], [18.093, -30.256, 22.558], [22.485, -29.671, 22.558], [7.959, -19.724, 22.558]]}, "structure_relaxed_by_DFT": {"cell_angstrom": [[-3.716, -6.436, 0.0], [14.864, -12.872, 0.0], [0.0, 0.0, 28.058]], "elements": ["Ti", "Ti", "Ti", "Ti", "Ti", "Ti", "Ti", "Ti", "Ti", "Si", "Si", "Si", "Si", "Si", "Si", "Si", "Si", "Si", "Ti", "Ti", "Ti", "Ti", "Ti", "Ti", "Ti", "Ti", "Ti", "Ti", "Ti", "Ti", "Ti", "Ti", "Ti", "Si", "Si", "Si", "Si", "Si", "Si", "Si", "Si", "Si", "Ti", "Ti", "Ti", "Ti", "Ti", "Ti", "Ti", "Ti", "Ti", "Ti", "Ti", "Ti", "Ti", "Ti", "Ti", "Si", "Si", "Si", "Si", "Si", "Si", "Si", "Si", "Si", "Ti", "Ti", "Ti", "Ti", "Ti", "Ti", "Ti", "Ti", "Ti", "Ti", "Ti", "Ti", "Ti", "Ti", "Ti", "Si", "Si", "Si", "Si", "Si", "Si", "Si", "Si", "Si", "Ti", "Ti", "Ti", "Ti", "Ti", "Ti", "Zn", "Zn", "Zn", "Zn", "Zn", "Zn", "Zn", "Zn", "Zn", "Zn", "Zn", "Cu", "Cu", "Cu", "Cu", "Cu", "Cu", "Cu", "Cu", "Cu", "Cu", "Cu", "Zn", "Zn", "Zn", "Zn", "Zn", "Zn", "Zn", "Zn", "Zn", "Zn", "Zn", "Cu", "Cu", "Cu", "Cu", "Cu", "Cu", "Cu", "Cu", "Cu", "Cu", "Cu", "Zn", "Zn", "Zn", "Zn", "Zn", "Zn", "Zn", "Zn", "Zn", "Zn", "Zn", "Cu", "Cu", "Cu", "Cu", "Cu", "Cu", "Cu", "Cu", "Cu", "Cu", "Cu", "Zn", "Zn", "Zn", "Zn", "Zn", "Zn", "Zn", "Zn", "Zn", "Zn", "Zn", "Cu", "Cu", "Cu", "Cu", "Cu", "Cu", "Cu", "Cu", "Cu", "Cu", "Cu"], "positions_angstrom": [[9.261, -12.676, 14.283], [-1.891, -6.46, 14.272], [5.39, -6.501, 14.216], [10.284, -17.68, 14.276], [2.76, -4.971, 14.231], [6.651, -11.239, 14.244], [-0.842, -1.548, 14.246], [2.724, -8.197, 14.263], [6.642, -14.227, 14.144], [12.007, -12.888, 14.386], [0.746, -6.584, 14.378], [4.537, -12.813, 14.569], [8.966, -15.285, 14.56], [1.519, -2.589, 14.518], [5.135, -9.059, 14.379], [-2.189, -3.854, 14.38], [1.342, -10.402, 14.389], [8.988, -10.132, 14.257], [11.166, -15.005, 13.262], [-0.038, -8.654, 13.161], [7.404, -8.455, 13.32], [11.262, -10.649, 13.341], [0.06, -4.329, 13.337], [3.657, -10.792, 13.298], [13.059, -12.872, 11.861], [1.874, -6.486, 11.854], [5.536, -12.845, 11.887], [8.403, -14.464, 11.887], [0.957, -1.64, 11.899], [4.603, -8.036, 11.854], [-2.766, -4.84, 11.862], [4.618, -4.85, 11.828], [8.355, -11.272, 11.864], [10.41, -12.836, 11.902], [-0.77, -6.45, 11.877], [6.61, -6.439, 11.823], [9.714, -16.766, 11.839], [2.234, -3.947, 11.827], [5.951, -10.305, 11.907], [-1.445, -2.552, 11.9], [2.234, -9.02, 11.836], [9.689, -8.956, 11.912], [11.153, -10.705, 10.613], [-0.011, -4.302, 10.605], [3.723, -10.735, 10.598], [11.165, -15.003, 10.604], [-0.012, -8.593, 10.571], [7.44, -8.583, 10.608], [9.289, -12.872, 9.332], [-1.859, -6.436, 9.332], [5.573, -6.436, 9.332], [10.219, -17.7, 9.332], [2.787, -4.828, 9.332], [6.503, -11.264, 9.332], [-0.929, -1.608, 9.332], [2.787, -8.044, 9.332], [6.503, -14.481, 9.332], [11.949, -12.872, 9.332], [0.801, -6.436, 9.332], [4.517, -12.872, 9.332], [8.889, -15.396, 9.332], [1.457, -2.524, 9.332], [5.173, -8.96, 9.332], [-2.259, -3.912, 9.332], [1.457, -10.348, 9.332], [8.889, -10.348, 9.332], [11.148, -15.017, 8.001], [-0.0, -8.581, 8.001], [7.432, -8.581, 8.001], [11.148, -10.727, 8.001], [0.001, -4.291, 8.001], [3.716, -10.727, 8.001], [12.989, -12.872, 6.938], [1.842, -6.436, 6.938], [5.557, -12.872, 6.938], [8.369, -14.496, 6.937], [0.937, -1.623, 6.937], [4.653, -8.059, 6.937], [-2.778, -4.812, 6.937], [4.653, -4.812, 6.937], [8.369, -11.248, 6.937], [10.355, -12.872, 6.653], [-0.793, -6.436, 6.653], [6.639, -6.436, 6.653], [9.686, -16.777, 6.653], [2.255, -3.905, 6.653], [5.971, -10.341, 6.653], [-1.462, -2.532, 6.656], [2.254, -8.968, 6.656], [9.686, -8.968, 6.656], [11.147, -10.726, 5.5], [-0.001, -4.29, 5.5], [3.715, -10.726, 5.5], [11.148, -15.017, 5.5], [0.0, -8.581, 5.5], [7.432, -8.581, 5.5], [8.27, -24.307, 16.499], [12.116, -20.563, 16.541], [12.91, -23.48, 16.584], [17.421, -22.811, 16.467], [13.32, -26.121, 16.474], [17.737, -25.808, 16.609], [17.847, -28.646, 16.354], [22.137, -28.399, 16.458], [18.349, -32.052, 16.369], [22.291, -31.089, 16.409], [8.211, -21.367, 16.199], [9.679, -16.536, 16.566], [9.834, -19.276, 16.369], [10.534, -22.639, 16.219], [14.904, -21.507, 15.87], [10.821, -25.23, 16.435], [15.437, -24.622, 16.382], [15.57, -27.331, 16.422], [19.954, -27.141, 16.395], [16.019, -30.471, 16.289], [19.938, -30.084, 16.472], [20.724, -33.245, 16.499], [9.532, -18.061, 18.476], [9.946, -21.009, 18.278], [10.174, -23.844, 18.42], [14.757, -23.16, 18.362], [10.563, -26.881, 18.309], [15.05, -26.102, 18.485], [15.469, -29.11, 18.397], [19.712, -28.548, 18.445], [19.487, -25.557, 18.439], [20.13, -31.602, 18.408], [20.317, -34.447, 18.548], [7.804, -22.665, 18.404], [11.873, -19.209, 18.557], [12.206, -22.145, 18.506], [12.972, -27.824, 18.356], [12.464, -25.042, 18.507], [17.027, -24.338, 18.452], [17.353, -27.38, 18.46], [17.973, -33.268, 18.471], [17.805, -30.369, 18.264], [21.994, -29.765, 18.475], [7.605, -19.913, 18.345], [8.464, -24.113, 20.435], [12.517, -20.603, 20.435], [12.855, -23.528, 20.435], [17.247, -22.943, 20.435], [13.193, -26.454, 20.435], [17.584, -25.868, 20.435], [17.922, -28.794, 20.435], [22.314, -28.209, 20.435], [18.26, -31.72, 20.435], [22.652, -31.134, 20.435], [8.126, -21.188, 20.435], [9.815, -16.507, 20.435], [10.153, -19.432, 20.435], [10.491, -22.358, 20.435], [14.882, -21.773, 20.435], [10.828, -25.283, 20.435], [15.22, -24.698, 20.435], [15.558, -27.624, 20.435], [19.949, -27.039, 20.435], [15.896, -30.549, 20.435], [20.287, -29.964, 20.435], [20.625, -32.89, 20.435], [9.984, -17.97, 22.49], [10.322, -20.895, 22.49], [10.66, -23.821, 22.49], [15.051, -23.236, 22.49], [10.997, -26.746, 22.49], [15.389, -26.161, 22.49], [15.727, -29.086, 22.49], [20.118, -28.501, 22.49], [19.78, -25.576, 22.49], [20.456, -31.427, 22.49], [20.794, -34.352, 22.49], [8.295, -22.65, 22.49], [12.348, -19.14, 22.49], [12.686, -22.065, 22.49], [13.362, -27.916, 22.49], [13.024, -24.991, 22.49], [17.416, -24.406, 22.49], [17.753, -27.331, 22.49], [18.429, -33.182, 22.49], [18.091, -30.257, 22.49], [22.483, -29.672, 22.49], [7.957, -19.725, 22.49]]}, "run_times": ["search of a film's placings with PET-MAD (184 atoms): 275 s on 16 vCPUs (AMD EPYC).", "r²SCAN+rVV10 relaxation of a slab (184 atoms): 460 s on 60 vCPUs (Intel Xeon).", "r²SCAN+rVV10 relaxation of a slab, 4 runs (88 to 96 atoms): 148 to 752 s each on 16 vCPUs (AMD EPYC, Intel Xeon)."]}